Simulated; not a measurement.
{"material": "C2/m Ni₃Sn₄(001) on I4₁/amd Sn(100)", "family": "joints between two conductors", "design": {"substrate": "Sn", "film": "Ni3Sn4", "fit": 1}, "method": "One abrupt interface between two stoichiometric slabs in vacuum, at 0 K, with the film strained to the substrate. Indices are on the axes of each space group's standard setting. Each crystal was relaxed beforehand in r²SCAN+rVV10 in VASP. The learned potential PET-MAD ranked its faces and endings, and with D3 chose the arrangement, and but for magnetic metals and some other magnets set the film's thinning and inner displacements and each slab's far face, which DFT holds as they are. r²SCAN+rVV10 in our DFT code (PAW, 480 eV, dipole correction) relaxed up to 6 Å on each side of the interface, and the same atoms of each slab alone, for up to three pairs of endings. The values are those of the pair with the highest work of separation less the cost of its two cuts, which is the potential's less what the bare slabs gain in DFT.", "check_against_measurements": {"summary": "The works were compared with published values for 30 pairs. The 6 pairs of solid elements, whose values rest on estimated surface energies, were 0.27 J/m² off (root mean square), but the 24 of a metal on a carbide, nitride or boride, mostly measured as liquid drops and then raised by 28% (the median by which the solid metals' calculated surface energies exceed their liquids' measured surface tensions), were 1.3 J/m² too high on average, and their differences hardly beat predicting none (1.15 against 1.26 J/m²). The work functions of 41 faces, nearly all of elements, were 0.31 eV off, and 0.11 eV too low on average. Works between other compounds, and the distance, are unchecked. About a fifth of the library was added after this comparison: most of its magnets, ordered alloys and semimetals, every crystal of over 24 atoms, and those with Pr, Nd or a noble gas.", "properties": {"work of separation": {"bar": "missed, with an error in a change of 1.18 J/m², against a bar of 0.45 and 1.44 for predicting no change", "least_change_taken_as_resolved": "1.45 J/m²"}, "contact potential": {"bar": "missed, with an error in a change of 0.41 eV, against a bar of 0.30 and 0.82 for predicting no change", "least_change_taken_as_resolved": "0.45 eV"}}}, "warnings": ["Nothing tests how far the two crystals would react in time, or whether this interface could be grown. Other faces, endings or oxygen contents can give very different values."], "caution": "Some of these results are doubtful; see the notes after them.", "substrate": {"formula": "Sn", "space_group": "I4_1/amd", "lattice_lengths_A": [5.836, 5.836, 3.185], "face": "(100)", "cells_in_the_ending": 1, "outer_planes_before_relaxing": "Sn₂, Sn₂ at 2.9 Å", "bare_work_function_eV": 4.08}, "film": {"formula": "Ni3Sn4", "space_group": "C2/m", "lattice_lengths_A": [12.135, 4.041, 5.201], "face": "(001)", "cells_in_the_ending": 1, "outer_planes_before_relaxing": "NiSn, Sn at 0.7 Å, Ni at 1.7 Å, Sn at 2.6 Å", "on_the_relaxed_bare_face": "each element's outermost atom lies at a depth of 0.0 Å for Sn and 0.1 Å for Ni", "note": "The lattice lengths are the unstrained crystal's, and the bare levels the strained film's.", "bare_work_function_eV": 4.44}, "fit": "3 cells of Ni₃Sn₄(001) on 4 of Sn(100), with [110] along [001], in 74.4 Å² and 95 atoms; the film is strained by +3.5% and −2.3% in the plane and −0.1% along its normal", "values": {"work_of_separation_J_per_m2": 1.39, "shortest_distance_across_A": 2.61, "contact_potential_eV": 0.36}, "standard_errors": {}, "definitions": {"work_of_separation_J_per_m2": "The energy to part the interface into two relaxed slabs, with the film still strained.", "shortest_distance_across_A": "The shortest distance between an atom of the substrate and one of the film.", "contact_potential_eV": "The film's work function less the substrate's, on the bare faces that join."}, "search": ["the learned potential PET-MAD, with D3's dispersion, relaxed 32 placings, and has a work of separation of 1.43 J/m² for this one", "Sn ends, before relaxing and in one cell of its face, in Sn₂, Sn₂ at 2.9 Å", "Ni₃Sn₄ ends, before relaxing and in one cell of its face, in NiSn, Sn at 0.7 Å, Ni at 1.7 Å, Sn at 2.6 Å"], "other_endings": [], "bonding": "shortest distance across 2.61 Å (Ni–Sn, the film's atom first); contacts within 1.17 times their covalent radii and 0.7 Å of both atoms' shortest: Ni–Sn 8.1 per nm² at 2.61–2.97 Å, Sn–Sn 10.8 per nm² at 2.91–3.17 Å", "structure": {"cell_A": [[-6.371, 0.0, 0.0], [-3.185, -11.673, 0.0], [0.0, 0.0, 38.4]], "symbols": "Sn Sn Sn Sn Sn Sn Sn Sn Sn Sn Sn Sn Sn Sn Sn Sn Sn Sn Sn Sn Sn Sn Sn Sn Sn Sn Sn Sn Sn Sn Sn Sn Ni Sn Sn Ni Sn Sn Ni Ni Sn Sn Ni Sn Sn Ni Ni Sn Sn Ni Sn Sn Ni Ni Sn Sn Ni Sn Sn Ni Ni Sn Sn Ni Sn Sn Ni Ni Sn Sn Ni Sn Sn Ni Ni Sn Sn Ni Sn Sn Ni Ni Sn Sn Ni Sn Sn Ni Ni Sn Sn Ni Sn Sn Ni", "substrate_atoms": 32, "positions_from_the_learned_potential_A": [[-3.62, -2.91, 7.16], [-6.81, -5.83, 7.2], [-5.42, -5.84, 9.92], [-4.95, -2.92, 9.9], [-3.73, -2.93, 12.96], [-6.43, -5.84, 12.89], [-5.45, -5.99, 16.26], [-4.92, -2.99, 15.79], [-6.81, -2.91, 7.16], [-3.62, -5.83, 7.2], [-2.24, -5.84, 9.92], [-1.76, -2.92, 9.9], [-6.88, -2.93, 12.67], [-3.34, -5.84, 12.79], [-2.41, -5.77, 15.66], [-1.54, -2.92, 15.47], [-3.62, -8.75, 7.16], [-6.81, -11.67, 7.2], [-2.24, -0.0, 9.92], [-4.95, -8.76, 9.9], [-3.68, -8.76, 12.74], [-3.4, -0.0, 12.78], [-2.14, -0.02, 15.49], [-5.04, -8.79, 15.42], [-6.81, -8.75, 7.16], [-3.62, -11.67, 7.2], [-5.42, -0.0, 9.92], [-8.13, -8.76, 9.9], [-6.9, -8.75, 12.82], [-0.13, -0.01, 12.8], [-5.48, -0.03, 16.01], [-8.26, -8.74, 15.58], [-2.87, -1.39, 31.15], [-3.86, -3.79, 31.24], [-0.79, -2.86, 30.77], [-4.98, -2.05, 29.74], [-2.71, -1.25, 28.71], [-4.89, -4.17, 28.18], [-7.03, -2.73, 28.02], [-6.89, -4.79, 26.39], [-2.71, -3.37, 26.28], [-5.92, -2.39, 25.64], [-3.69, -1.62, 24.7], [-6.77, -4.75, 23.77], [-3.6, -3.76, 23.12], [-5.8, -2.34, 23.02], [-5.63, -4.39, 21.41], [-1.43, -2.96, 21.28], [-4.66, -1.96, 20.68], [-2.44, -1.22, 19.73], [-5.56, -4.22, 18.78], [-2.45, -3.32, 18.2], [-4.58, -1.85, 18.11], [-1.81, -5.28, 31.15], [-2.8, -7.68, 31.24], [-6.1, -6.76, 30.77], [-3.92, -5.94, 29.74], [-1.65, -5.15, 28.71], [-3.83, -8.06, 28.18], [-5.97, -6.62, 28.02], [-5.83, -8.68, 26.39], [-8.02, -7.26, 26.28], [-4.86, -6.28, 25.64], [-2.63, -5.51, 24.7], [-5.71, -8.64, 23.77], [-2.54, -7.65, 23.12], [-4.73, -6.24, 23.02], [-4.55, -8.29, 21.37], [-6.73, -6.86, 21.25], [-3.63, -5.9, 20.65], [-1.39, -5.07, 19.72], [-4.4, -8.26, 18.61], [-7.68, -7.2, 18.22], [-3.49, -5.78, 18.1], [-7.12, -9.17, 31.15], [-8.11, -11.57, 31.24], [-5.04, -10.65, 30.77], [-2.85, -9.84, 29.74], [-6.96, -9.04, 28.71], [-5.95, -0.28, 28.18], [-4.91, -10.51, 28.02], [-1.58, -0.9, 26.39], [-6.96, -11.15, 26.28], [-3.8, -10.17, 25.64], [-7.94, -9.4, 24.7], [-1.46, -0.86, 23.77], [-7.85, -11.54, 23.12], [-3.67, -10.13, 23.02], [-0.32, -0.49, 21.42], [-5.67, -10.74, 21.27], [-8.89, -9.75, 20.61], [-6.62, -8.99, 19.66], [-0.25, -0.41, 18.8], [-6.5, -11.12, 18.17], [-8.67, -9.73, 18.01]], "relaxed_positions_A": [[-3.62, -2.91, 7.16], [-6.81, -5.83, 7.2], [-5.42, -5.84, 9.92], [-4.95, -2.92, 9.9], [-3.86, -2.91, 12.9], [-6.45, -5.83, 12.88], [-5.41, -5.99, 16.34], [-4.81, -2.97, 15.87], [-6.81, -2.91, 7.16], [-3.62, -5.83, 7.2], [-2.24, -5.84, 9.92], [-1.76, -2.92, 9.9], [-7.0, -2.94, 12.72], [-3.37, -5.83, 12.8], [-2.39, -5.77, 15.69], [-1.42, -2.93, 15.55], [-3.62, -8.75, 7.16], [-6.81, -11.67, 7.2], [-2.24, -0.0, 9.92], [-4.95, -8.76, 9.9], [-3.73, -8.75, 12.72], [-3.42, 0.01, 12.8], [-2.12, -0.03, 15.51], [-4.96, -8.79, 15.48], [-6.81, -8.75, 7.16], [-3.62, -11.67, 7.2], [-5.42, -0.0, 9.92], [-8.13, -8.76, 9.9], [-6.94, -8.73, 12.8], [-0.14, -0.0, 12.79], [-5.45, -0.02, 16.06], [-8.2, -8.74, 15.62], [-2.86, -1.41, 31.21], [-3.85, -3.81, 31.3], [-0.78, -2.88, 30.83], [-4.97, -2.07, 29.8], [-2.7, -1.27, 28.77], [-4.88, -4.19, 28.24], [-7.02, -2.75, 28.08], [-6.88, -4.81, 26.45], [-2.7, -3.39, 26.34], [-5.91, -2.41, 25.7], [-3.68, -1.64, 24.76], [-6.76, -4.77, 23.83], [-3.59, -3.78, 23.18], [-5.78, -2.36, 23.08], [-5.64, -4.42, 21.46], [-1.42, -2.97, 21.36], [-4.65, -1.97, 20.75], [-2.41, -1.21, 19.79], [-5.53, -4.21, 18.85], [-2.38, -3.3, 18.27], [-4.51, -1.84, 18.21], [-1.8, -5.3, 31.21], [-2.78, -7.7, 31.3], [-6.09, -6.78, 30.83], [-3.9, -5.96, 29.8], [-1.63, -5.17, 28.77], [-3.81, -8.08, 28.24], [-5.96, -6.64, 28.08], [-5.82, -8.7, 26.45], [-8.01, -7.28, 26.34], [-4.85, -6.3, 25.7], [-2.62, -5.53, 24.76], [-5.69, -8.66, 23.83], [-2.53, -7.67, 23.18], [-4.72, -6.26, 23.08], [-4.55, -8.31, 21.42], [-6.72, -6.88, 21.32], [-3.63, -5.91, 20.71], [-1.38, -5.08, 19.79], [-4.38, -8.26, 18.67], [-7.64, -7.2, 18.25], [-3.44, -5.76, 18.17], [-7.11, -9.19, 31.21], [-8.09, -11.59, 31.3], [-5.03, -10.67, 30.83], [-2.84, -9.86, 29.8], [-6.94, -9.06, 28.77], [-5.94, -0.3, 28.24], [-4.9, -10.53, 28.08], [-1.57, -0.92, 26.45], [-6.95, -11.17, 26.34], [-3.79, -10.19, 25.7], [-7.93, -9.42, 24.76], [-1.45, -0.88, 23.83], [-7.84, -11.56, 23.18], [-3.66, -10.15, 23.08], [-0.32, -0.51, 21.47], [-5.66, -10.74, 21.34], [-8.88, -9.77, 20.68], [-6.6, -8.99, 19.73], [-0.21, -0.42, 18.84], [-6.44, -11.1, 18.21], [-8.64, -9.73, 18.08]], "largest_force_eV_per_A": 0.023}, "notes_on_the_results": {"warnings": ["In the joined cell, through much of the slab of Sn, some distances between neighbours have changed by about 0.3 Å beyond any strain, so it may no longer have the structure that is named."]}, "run_times": ["structure search with the learned potential PET-MAD and D3 (95 atoms): 127 s on 16 vCPUs (AMD EPYC).", "r²SCAN+rVV10 relaxation of a slab in our DFT code, 3 runs (32 to 95 atoms): 30 to 357 s each on 16 vCPUs (AMD EPYC, Intel Xeon).", "r²SCAN+rVV10 single point of a slab in our DFT code, 3 runs (32 to 95 atoms): 51 to 373 s each on 16 vCPUs (AMD EPYC)."]}